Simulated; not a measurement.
{"formula": "C8H12Br4Se", "space_group": "P-1", "property": "refractive index and optical absorption", "method": {"name": "r²SCAN+rVV10 by independent particles, moved to HSE06's gap, without excitons, local fields, phonons or spin–orbit coupling", "program": "dft", "known_error": "In our tests on three crystals of molecules or rare-gas atoms the refractive index was 6 to 9% too high, partly because their relaxed cells are denser than the measured ones."}, "notes": ["Local fields, which are strong in a molecule or a molecular ion, would lower the index most along its bonds, and can halve the birefringence.", "The onsets rest on HSE06's gap, which is too narrow in such crystals, and leave out excitons, which lower a real edge and so take back much of that error, or reverse it. In our two tests, that gap lay 0.3 and 0.4 eV above the measured edge of absorption.", "Coordinates of k are in the reciprocal axes of the conventional cell.", "The remaining notes are on the crystal's structure and ground state.", "In a crystal of molecules, the gap in r²SCAN+rVV10 was typically 35 to 45% narrower than by G₀W₀ in our tests."], "caution": "Some of these results are doubtful; see the notes after them.", "structure": {"cell": {"a": 7.334, "b": 7.836, "c": 11.099, "alpha": 76.77, "beta": 83.79, "gamma": 78.89}, "sites": [["C", "2i", 0.0053, 0.1278, 0.177], ["C", "2i", 0.0884, 0.0305, 0.8247], ["C", "2i", 0.1225, 0.6924, 0.8468], ["C", "2i", 0.2247, 0.9078, 0.5699], ["C", "2i", 0.2757, 0.0418, 0.7538], ["C", "2i", 0.2948, 0.0507, 0.6148], ["C", "2i", 0.3073, 0.6714, 0.7713], ["C", "2i", 0.3109, 0.7172, 0.63], ["H", "2i", -0.0067, 0.1523, 0.7869], ["H", "2i", 0.071, 0.1062, 0.264], ["H", "2i", 0.0738, 0.9261, 0.5838], ["H", "2i", 0.1193, 0.1321, 0.1048], ["H", "2i", 0.1058, 0.0353, 0.9204], ["H", "2i", 0.1467, 0.6462, 0.9448], ["H", "2i", 0.2369, 0.6251, 0.6022], ["H", "2i", 0.2557, 0.9255, 0.4697], ["H", "2i", 0.3337, 0.1505, 0.7724], ["H", "2i", 0.3853, 0.5377, 0.8015], ["H", "2i", 0.4397, 0.0579, 0.5824], ["H", "2i", 0.4555, 0.6856, 0.5941], ["Se", "2i", 0.4648, 0.8269, 0.8151], ["Br", "2i", 0.0169, 0.4867, 0.1829], ["Br", "2i", 0.164, 0.2866, 0.5284], ["Br", "2i", 0.3533, 0.709, 0.2929], ["Br", "2i", 0.4091, 0.7742, 0.0477]], "relaxed_in": "r²SCAN+rVV10", "starting_structure": "a measured one from the Crystallography Open Database"}, "values": {"refractive_index_at_long_wavelengths": 2.0, "electronic_permittivity": 4.05, "refractive_index_at_589_nm": 2.1, "refractive_index_at_589_nm_by_polarisation": {"at 29° from a": 1.83, "at 17° from b": 1.9, "perpendicular to the ab plane": 2.59}, "birefringence_at_long_wavelengths": 0.55, "birefringence_at_589_nm": 0.762, "abbe_number": 11, "onset_of_direct_absorption_at_1_per_μm_eV": 3.46, "onset_above_band_gap_eV": 0.09, "onset_of_direct_absorption_at_10_per_μm_eV": 3.56, "direct_absorption_at_589_nm_per_μm": 0, "efficiency_of_an_ideal_solar_cell_0.5_μm_thick_by_direct_absorption_percent": 1.4}, "ground_state": {"method": "r²SCAN+rVV10", "program": "dft", "energy_above_hull_meV_per_atom": 71, "magnetic_order": "none"}, "notes_on_the_results": {"notes": ["Every transition is moved up by 0.76 eV, which makes the least direct gap 3.43 eV, as in HSE06. The band gap in HSE06 is 3.37 eV, and without phonons nothing is absorbed between the two.", "The transition across r²SCAN+rVV10's least direct gap, at the zone-boundary point k = (0, 0.5, 0.5), is weak: its Kane energy 2|p|²/m is 0.02 eV, as a mean over polarisations. The first transition at that point whose mean Kane energy is 1 eV or more lies 0.21 eV higher.", "Some polarisation reaches 1 per μm at 3.43 eV, and at 4.13 eV all of them do, a spread of 0.70 eV. The first polarisation lies at 12° from c and the last at 36° from b, 77° apart.", "Up to 10 eV, the mean ε₂, smoothed by 0.1 eV, has peaks of 12 at 3.9 eV, 1.1 at 5.1 eV and 3.3 at 6.7 eV.", "The mean indices, the absorption, its onsets and the efficiency are from n and k averaged over the three principal polarisations, whose permittivities are the eigenvalues of the complex tensor. The electronic permittivity is the mean of those eigenvalues in the static limit, and so needn't be the mean index squared.", "Spin–orbit coupling, which is left out, narrows the band gap by 0.07 eV, and may move the onsets by as much."]}, "run_times": {"this_property": ["HSE06 single point with band energies (50 atoms, 18 k-points, bands at 6 k-points): 16 s on 32 vCPUs (AMD EPYC).", "r²SCAN+rVV10 single point with independent-particle optics (50 atoms, 32 k-points, 224 bands, k·p interpolation between the k-points): 61 s on 16 vCPUs (Intel Xeon).", "r²SCAN+rVV10 single point with independent-particle optics (50 atoms, 32 k-points, 1 k-point for the optics, 75 empty bands): 23 s on 16 vCPUs (AMD EPYC).", "Together these used 31 vCPU-minutes."]}}